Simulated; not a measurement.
{"formula": "LaIr2Ge2", "space_group": "I4/mmm", "property": "electric field gradients and quadrupole couplings", "method": {"name": "r²SCAN", "program": "dft", "known_error": "These runs use's own PAW data, which differ from the ground state's."}, "notes": ["The gradients are for atoms at rest. Vzz is the tensor's principal value of largest size. A coupling is the size of eQVzz/h, for the isotope's tabulated quadrupole moment Q (Stone, IAEA, INDC(NDS)-0833, 2021).", "Spin–orbit coupling is left out, which can move the gradients at and beside Ir. In our tests it moved some heavy elements' by next to nothing, and Bi's in Bi₂Se₃ by over half."], "caution": "Some of these results are doubtful; see the notes after them.", "values": {"sites": {"La": {"Vzz_1e21_V_per_m2": -7.55, "asymmetry": 0.0, "isotope": "139La", "quadrupole_coupling_size_MHz": 37.6, "highest_NQR_line_MHz": 8.06}, "Ir": {"Vzz_1e21_V_per_m2": -6.7, "asymmetry": 0.0, "Vzz_axis": "along c", "isotope": "191Ir", "quadrupole_coupling_size_MHz": 132, "highest_NQR_line_MHz": 66.1}, "Ge": {"Vzz_1e21_V_per_m2": 5.47, "asymmetry": 0.0, "isotope": "73Ge", "quadrupole_coupling_size_MHz": 25.9, "highest_NQR_line_MHz": 4.32}}}, "structure": {"cell": {"a": 4.197, "c": 10.633}, "sites": [["La", "2a", 0, 0, 0], ["Ir", "4d", 0, 0.5, 0.25], ["Ge", "4e", 0, 0, 0.3729]], "relaxed_in": "r²SCAN", "starting_structure": "a calculated one from the Alexandria database"}, "ground_state": {"method": "r²SCAN", "program": "dft", "energy_above_hull_meV_per_atom": 10, "magnetic_order": "none"}, "notes_on_the_results": {"notes": ["By Löwdin's projections in the DFT code, Ir's d orbitals hold 8.06 electrons, and dxy + dx²−y² − (dxz + dyz)/2 − dz² is −0.15, with z along the axis of Vzz. These counts move charge from anions to cations, so they compare only between sites with like neighbours, and to about 0.03 electron. A positive imbalance makes Vzz more positive, but uneven p orbitals, which aren't counted, often outweigh it.", "The gradient at Ir is less sure than the known error says.", "At La and Ge, a coarser mesh of k-points may change the gradient by up to a quarter, or by 0.04 × 10²¹ V/m² where it is small.", "The remaining notes are on the crystal's structure and ground state.", "The crystal lies 10 meV per atom above another structure of this formula, one from the Materials Project in space group P4/nmm."]}, "run_times": {"this_property": ["r²SCAN single point with electric field gradients (5 atoms, 4,608 k-points): 71 s on 4 vCPUs (Intel Xeon).", "r²SCAN single point with electric field gradients on a coarser k-mesh as a check (5 atoms, 1,944 k-points): 46 s on 4 vCPUs (Intel Xeon).", "r²SCAN single point (5 atoms, 972 k-points): 13 s on 4 vCPUs (AMD EPYC).", "Together these used 8.7 vCPU-minutes."]}}